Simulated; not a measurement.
{"material": "amorphous Ga₀.₈B₀.₂O₁.₀₉N₀.₂₇ on 4H-SiC", "family": "amorphous insulators on GaN and silicon carbide", "design": {"channel": "4H-SiC", "host": "Ga", "guest": "B", "share": 0.2, "nitrogen": 0.2}, "what": "one periodic stack of amorphous Ga₀.₈B₀.₂O₁.₀₉N₀.₂₇ and 4H-SiC(0001), with two interfaces", "formula": "Ga40B10C120H24N16O63Si120", "method": "Quenched from the melt with the learned potential PET-MAD, and partly relaxed in r²SCAN with the channel's inner planes held. The barriers use this stack's line-up, HSE06 edges for the channel, and dielectric-dependent PBE0 edges for the vibrating glass. The channel is two mirrored halves, whose backs are capped with hydrogen and face each other across a gap.", "check_against_measurements": {"summary": "Barriers for holes were compared with 18 photoemission values from three groups, mostly of simple oxides on GaN. A change of insulator within one group's values was 0.63 eV off, against 1.03 eV for predicting no change, but among the metal oxides alone it was hardly better than predicting no change. Barriers for electrons failed the same check (1.6 eV off, no better than no change), and oxynitrides, the interface's own dipole and the other properties are unchecked.", "properties": {"barrier for holes": {"bar": "missed, with an error in a change of 0.63 eV, where 0.5 was allowed and predicting no change gives 1.03", "least_change_taken_as_resolved": "0.65 eV"}}, "failed": {"barrier for electrons": "an error in a change of 1.63 eV, against a bar of 0.50 and 1.60 for predicting no change"}}, "known_limit": "Against 12 measured cases on GaN and SiC, ten of this method's conduction edges were within about 0.8 eV, as often high as low. MgO's was about 3 eV too low, and that of an oxide of Al and Ti 1.5 eV too high. So a change in the barrier for electrons between insulators was no better than predicting none.", "caveats": ["By our own rule, a cell is partly crystallised if its cations' strongest Bragg peak is over half a perfect crystal's. Glassy ones have 0.15 to 0.4 of it, and some lie between.", "The hybrid's gaps of these glasses can miss those of real films by about 2 eV either way. Silica's is 9.9 eV against a measured 8.9 (Afanas'ev and Stesmans, 2000), and MgO's barriers on GaN are 2.3 eV for holes and 0.1 for electrons, against a measured 1.2 and 2.8 (Supardan and colleagues, 2019)."], "quench_ps": 13.8, "partly_crystallised": false, "strongest_bragg_peak_of_the_cations": 0.333, "barriers_ev": {"electrons": -0.442, "holes": 1.625}, "r2scan_gap_at_one_k_point_ev": 2.489, "largest_force_left_ev_angstrom": 0.101, "structure_from_learned_potential": {"lattice_angstrom": [[9.228, 5.328, 0.0], [-9.228, 5.328, 0.0], [0.0, 0.0, 45.314]], "sites_fractional": [["Si", 0.003, 0.5035, 0.6024], ["Si", 0.1665, 0.8357, 0.6042], ["Si", 0.0006, 0.0011, 0.605], ["Si", 0.1571, 0.3294, 0.604], ["Si", 0.3317, 0.6696, 0.605], ["Si", 0.3344, 0.1747, 0.6066], ["Si", 0.501, 0.5016, 0.6041], ["Si", 0.6629, 0.8285, 0.6061], ["Si", 0.5038, 0.0038, 0.6048], ["Si", 0.674, 0.3425, 0.6068], ["Si", 0.8333, 0.6705, 0.6033], ["Si", 0.824, 0.1619, 0.606], ["C", 0.1691, 0.6713, 0.5897], ["C", 0.3357, 0.0051, 0.5926], ["C", 0.1662, 0.1676, 0.5909], ["C", 0.3296, 0.4995, 0.5922], ["C", 0.5001, 0.8355, 0.5913], ["C", 0.5029, 0.3352, 0.5918], ["C", 0.6654, 0.667, 0.5899], ["C", 0.8312, 0.9988, 0.5923], ["C", 0.6653, 0.171, 0.5915], ["C", 0.835, 0.5042, 0.5904], ["C", 0.0011, 0.8362, 0.5905], ["C", 0.9923, 0.3295, 0.5904], ["Si", 0.1674, 0.6678, 0.5487], ["Si", 0.3341, 0.0012, 0.5498], ["Si", 0.1667, 0.1667, 0.5493], ["Si", 0.3326, 0.5, 0.5496], ["Si", 0.5, 0.8337, 0.5495], ["Si", 0.5008, 0.3333, 0.5498], ["Si", 0.6663, 0.6669, 0.5489], ["Si", 0.8329, 0.9998, 0.55], ["Si", 0.6665, 0.1678, 0.5495], ["Si", 0.833, 0.5003, 0.549], ["Si", 0.0002, 0.8338, 0.549], ["Si", 0.9979, 0.3317, 0.5491], ["C", 0.1667, 0.5, 0.5354], ["C", 0.3333, 0.8333, 0.5354], ["C", 0.1667, 1.0, 0.5354], ["C", 0.3333, 0.3333, 0.5354], ["C", 0.5, 0.6667, 0.5354], ["C", 0.5, 0.1667, 0.5354], ["C", 0.6667, 0.5, 0.5354], ["C", 0.8333, 0.8333, 0.5354], ["C", 0.6667, 1.0, 0.5354], ["C", 0.8333, 0.3333, 0.5354], ["C", 0.0, 0.6667, 0.5354], ["C", 0.0, 0.1667, 0.5354], ["Si", 0.1667, 0.5, 0.4936], ["Si", 0.3333, 0.8333, 0.4936], ["Si", 0.1667, 1.0, 0.4936], ["Si", 0.3333, 0.3333, 0.4936], ["Si", 0.5, 0.6667, 0.4936], ["Si", 0.5, 0.1667, 0.4936], ["Si", 0.6667, 0.5, 0.4936], ["Si", 0.8333, 0.8333, 0.4936], ["Si", 0.6667, 1.0, 0.4936], ["Si", 0.8333, 0.3333, 0.4936], ["Si", 0.0, 0.6667, 0.4936], ["Si", 0.0, 0.1667, 0.4936], ["C", 0.1667, 0.6667, 0.4797], ["C", 0.3333, 0.0, 0.4797], ["C", 0.1667, 0.1667, 0.4797], ["C", 0.3333, 0.5, 0.4797], ["C", 0.5, 0.8333, 0.4797], ["C", 0.5, 0.3333, 0.4797], ["C", 0.6667, 0.6667, 0.4797], ["C", 0.8333, 0.0, 0.4797], ["C", 0.6667, 0.1667, 0.4797], ["C", 0.8333, 0.5, 0.4797], ["C", 0.0, 0.8333, 0.4797], ["C", 0.0, 0.3333, 0.4797], ["Si", 0.1667, 0.6667, 0.4381], ["Si", 0.3333, 0.0, 0.4381], ["Si", 0.1667, 0.1667, 0.4381], ["Si", 0.3333, 0.5, 0.4381], ["Si", 0.5, 0.8333, 0.4381], ["Si", 0.5, 0.3333, 0.4381], ["Si", 0.6667, 0.6667, 0.4381], ["Si", 0.8333, 0.0, 0.4381], ["Si", 0.6667, 0.1667, 0.4381], ["Si", 0.8333, 0.5, 0.4381], ["Si", 0.0, 0.8333, 0.4381], ["Si", 0.0, 0.3333, 0.4381], ["C", 1.0, 0.5, 0.4243], ["C", 0.1667, 0.8333, 0.4243], ["C", 0.0, 0.0, 0.4243], ["C", 0.1667, 0.3333, 0.4243], ["C", 0.3333, 0.6667, 0.4243], ["C", 0.3333, 0.1667, 0.4243], ["C", 0.5, 0.5, 0.4243], ["C", 0.6667, 0.8333, 0.4243], ["C", 0.5, 1.0, 0.4243], ["C", 0.6667, 0.3333, 0.4243], ["C", 0.8333, 0.6667, 0.4243], ["C", 0.8333, 0.1667, 0.4243], ["Si", 1.0, 0.5, 0.3825], ["Si", 0.1667, 0.8333, 0.3825], ["Si", 0.0, 0.0, 0.3825], ["Si", 0.1667, 0.3333, 0.3825], ["Si", 0.3333, 0.6667, 0.3825], ["Si", 0.3333, 0.1667, 0.3825], ["Si", 0.5, 0.5, 0.3825], ["Si", 0.6667, 0.8333, 0.3825], ["Si", 0.5, 1.0, 0.3825], ["Si", 0.6667, 0.3333, 0.3825], ["Si", 0.8333, 0.6667, 0.3825], ["Si", 0.8333, 0.1667, 0.3825], ["C", 0.1667, 0.6667, 0.3686], ["C", 0.3333, 0.0, 0.3686], ["C", 0.1667, 0.1667, 0.3686], ["C", 0.3333, 0.5, 0.3686], ["C", 0.5, 0.8333, 0.3686], ["C", 0.5, 0.3333, 0.3686], ["C", 0.6667, 0.6667, 0.3686], ["C", 0.8333, 0.0, 0.3686], ["C", 0.6667, 0.1667, 0.3686], ["C", 0.8333, 0.5, 0.3686], ["C", 0.0, 0.8333, 0.3686], ["C", 0.0, 0.3333, 0.3686], ["H", 0.1667, 0.6667, 0.345], ["H", 0.3333, 0.0, 0.345], ["H", 0.1667, 0.1667, 0.345], ["H", 0.3333, 0.5, 0.345], ["H", 0.5, 0.8333, 0.345], ["H", 0.5, 0.3333, 0.345], ["H", 0.6667, 0.6667, 0.345], ["H", 0.8333, 0.0, 0.345], ["H", 0.6667, 0.1667, 0.345], ["H", 0.8333, 0.5, 0.345], ["H", 0.0, 0.8333, 0.345], ["H", 0.0, 0.3333, 0.345], ["Si", 0.006, 0.5002, 0.9972], ["Si", 0.1678, 0.8323, 0.9985], ["Si", 0.0026, 0.0018, 0.0004], ["Si", 0.1703, 0.3345, 0.0009], ["Si", 0.3344, 0.6656, 0.0003], ["Si", 0.3331, 0.1624, 0.0002], ["Si", 0.5034, 0.5013, 0.9993], ["Si", 0.6668, 0.8351, 1.0], ["Si", 0.5025, 0.0017, 0.0007], ["Si", 0.6674, 0.3318, 0.0008], ["Si", 0.8332, 0.6675, 0.0003], ["Si", 0.8342, 0.1688, 0.9997], ["C", 0.1674, 0.6655, 0.013], ["C", 0.3343, 0.9983, 0.014], ["C", 0.169, 0.1669, 0.014], ["C", 0.3367, 0.4999, 0.014], ["C", 0.5004, 0.8339, 0.0138], ["C", 0.5003, 0.3326, 0.0131], ["C", 0.6673, 0.6682, 0.0138], ["C", 0.8349, 0.0011, 0.0132], ["C", 0.6687, 0.1675, 0.0146], ["C", 0.8368, 0.4997, 0.0126], ["C", 0.0006, 0.8343, 0.0136], ["C", 0.0022, 0.3344, 0.0134], ["Si", 0.1663, 0.6662, 0.055], ["Si", 0.3332, 0.9992, 0.0555], ["Si", 0.1671, 0.1666, 0.0557], ["Si", 0.334, 0.4999, 0.0556], ["Si", 0.4997, 0.8333, 0.0556], ["Si", 0.4998, 0.3333, 0.0554], ["Si", 0.6667, 0.6671, 0.0555], ["Si", 0.8336, 0.0001, 0.0554], ["Si", 0.6672, 0.1669, 0.0559], ["Si", 0.8347, 0.4999, 0.055], ["Si", 0.0001, 0.8336, 0.0553], ["Si", 0.0001, 0.334, 0.0552], ["C", 0.1667, 0.5, 0.0693], ["C", 0.3333, 0.8333, 0.0693], ["C", 0.1667, 1.0, 0.0693], ["C", 0.3333, 0.3333, 0.0693], ["C", 0.5, 0.6667, 0.0693], ["C", 0.5, 0.1667, 0.0693], ["C", 0.6667, 0.5, 0.0693], ["C", 0.8333, 0.8333, 0.0693], ["C", 0.6667, 1.0, 0.0693], ["C", 0.8333, 0.3333, 0.0693], ["C", 0.0, 0.6667, 0.0693], ["C", 0.0, 0.1667, 0.0693], ["Si", 0.1667, 0.5, 0.1111], ["Si", 0.3333, 0.8333, 0.1111], ["Si", 0.1667, 1.0, 0.1111], ["Si", 0.3333, 0.3333, 0.1111], ["Si", 0.5, 0.6667, 0.1111], ["Si", 0.5, 0.1667, 0.1111], ["Si", 0.6667, 0.5, 0.1111], ["Si", 0.8333, 0.8333, 0.1111], ["Si", 0.6667, 1.0, 0.1111], ["Si", 0.8333, 0.3333, 0.1111], ["Si", 0.0, 0.6667, 0.1111], ["Si", 0.0, 0.1667, 0.1111], ["C", 0.1667, 0.6667, 0.125], ["C", 0.3333, 0.0, 0.125], ["C", 0.1667, 0.1667, 0.125], ["C", 0.3333, 0.5, 0.125], ["C", 0.5, 0.8333, 0.125], ["C", 0.5, 0.3333, 0.125], ["C", 0.6667, 0.6667, 0.125], ["C", 0.8333, 0.0, 0.125], ["C", 0.6667, 0.1667, 0.125], ["C", 0.8333, 0.5, 0.125], ["C", 0.0, 0.8333, 0.125], ["C", 0.0, 0.3333, 0.125], ["Si", 0.1667, 0.6667, 0.1667], ["Si", 0.3333, 0.0, 0.1667], ["Si", 0.1667, 0.1667, 0.1667], ["Si", 0.3333, 0.5, 0.1667], ["Si", 0.5, 0.8333, 0.1667], ["Si", 0.5, 0.3333, 0.1667], ["Si", 0.6667, 0.6667, 0.1667], ["Si", 0.8333, 0.0, 0.1667], ["Si", 0.6667, 0.1667, 0.1667], ["Si", 0.8333, 0.5, 0.1667], ["Si", 0.0, 0.8333, 0.1667], ["Si", 0.0, 0.3333, 0.1667], ["C", 1.0, 0.5, 0.1805], ["C", 0.1667, 0.8333, 0.1805], ["C", 0.0, 0.0, 0.1805], ["C", 0.1667, 0.3333, 0.1805], ["C", 0.3333, 0.6667, 0.1805], ["C", 0.3333, 0.1667, 0.1805], ["C", 0.5, 0.5, 0.1805], ["C", 0.6667, 0.8333, 0.1805], ["C", 0.5, 1.0, 0.1805], ["C", 0.6667, 0.3333, 0.1805], ["C", 0.8333, 0.6667, 0.1805], ["C", 0.8333, 0.1667, 0.1805], ["Si", 1.0, 0.5, 0.2223], ["Si", 0.1667, 0.8333, 0.2223], ["Si", 0.0, 0.0, 0.2223], ["Si", 0.1667, 0.3333, 0.2223], ["Si", 0.3333, 0.6667, 0.2223], ["Si", 0.3333, 0.1667, 0.2223], ["Si", 0.5, 0.5, 0.2223], ["Si", 0.6667, 0.8333, 0.2223], ["Si", 0.5, 1.0, 0.2223], ["Si", 0.6667, 0.3333, 0.2223], ["Si", 0.8333, 0.6667, 0.2223], ["Si", 0.8333, 0.1667, 0.2223], ["C", 0.1667, 0.6667, 0.2362], ["C", 0.3333, 0.0, 0.2362], ["C", 0.1667, 0.1667, 0.2362], ["C", 0.3333, 0.5, 0.2362], ["C", 0.5, 0.8333, 0.2362], ["C", 0.5, 0.3333, 0.2362], ["C", 0.6667, 0.6667, 0.2362], ["C", 0.8333, 0.0, 0.2362], ["C", 0.6667, 0.1667, 0.2362], ["C", 0.8333, 0.5, 0.2362], ["C", 0.0, 0.8333, 0.2362], ["C", 0.0, 0.3333, 0.2362], ["H", 0.1667, 0.6667, 0.2598], ["H", 0.3333, 0.0, 0.2598], ["H", 0.1667, 0.1667, 0.2598], ["H", 0.3333, 0.5, 0.2598], ["H", 0.5, 0.8333, 0.2598], ["H", 0.5, 0.3333, 0.2598], ["H", 0.6667, 0.6667, 0.2598], ["H", 0.8333, 0.0, 0.2598], ["H", 0.6667, 0.1667, 0.2598], ["H", 0.8333, 0.5, 0.2598], ["H", 0.0, 0.8333, 0.2598], ["H", 0.0, 0.3333, 0.2598], ["N", 0.7122, 0.1846, 0.91], ["O", 0.8346, 0.683, 0.6394], ["Ga", 0.5111, 0.6781, 0.7671], ["N", 0.9715, 0.1868, 0.8042], ["Ga", 0.0802, 0.0785, 0.7318], ["B", 0.3773, 0.2677, 0.9039], ["Ga", 0.2654, 0.7485, 0.7873], ["Ga", 0.5366, 0.8192, 0.8329], ["O", 0.5382, 0.9761, 0.8531], ["Ga", 0.3881, 0.7493, 0.7198], ["O", 0.5151, 0.5068, 0.64], ["N", 0.0559, 0.295, 0.91], ["O", 0.172, 0.8439, 0.6407], ["Ga", 0.4441, 0.3612, 0.6709], ["O", 0.746, 0.4634, 0.7357], ["O", 0.6577, 0.0679, 0.6887], ["B", 0.7685, 0.4498, 0.8104], ["N", 0.1576, 0.8297, 0.9614], ["N", 0.8444, 0.728, 0.7521], ["O", 0.3313, 0.1973, 0.6426], ["O", 0.8262, 0.662, 0.9642], ["N", 0.642, 0.7785, 0.8003], ["Ga", 0.4898, 0.1558, 0.9433], ["Ga", 0.1786, 0.4862, 0.9388], ["Ga", 0.7026, 0.6826, 0.8324], ["Ga", 0.3683, 0.9733, 0.8326], ["O", 0.4156, 0.0164, 0.9097], ["B", 0.392, 0.8717, 0.911], ["O", 0.1669, 0.3318, 0.9644], ["O", 0.8736, 0.4361, 0.7958], ["O", 0.4275, 0.325, 0.8203], ["O", 0.6578, 0.3222, 0.9638], ["O", 0.1229, 0.3062, 0.6396], ["Ga", 0.6708, 0.5284, 0.936], ["O", 0.4583, 0.2467, 0.7634], ["O", 0.3543, 0.7821, 0.8221], ["O", 0.157, 0.1906, 0.7692], ["O", 0.8772, 0.2037, 0.8522], ["O", 0.425, 0.0427, 0.7941], ["Ga", 0.8231, 0.859, 0.7806], ["O", 0.4445, 0.2386, 0.7027], ["O", 0.1857, 0.9883, 0.7425], ["N", 0.5894, 0.8261, 0.7324], ["O", 0.3365, 0.651, 0.9643], ["O", 0.8337, 0.0005, 0.9121], ["Ga", 0.4752, 0.5645, 0.8868], ["N", 0.6415, 0.6596, 0.9118], ["Ga", 0.5722, 0.1262, 0.8798], ["Ga", 0.1518, 0.8404, 0.8858], ["B", 0.2172, 0.4937, 0.7678], ["O", 0.6481, 0.8068, 0.6415], ["O", 0.7719, 0.5795, 0.8129], ["B", 0.8495, 0.5949, 0.7431], ["O", 0.5164, 0.9997, 0.643], ["O", 0.8246, 0.8146, 0.6863], ["Ga", 1.0, 0.8374, 0.6672], ["N", 0.19, 0.9239, 0.8499], ["Ga", 0.1616, 0.2434, 0.8848], ["O", 0.7822, 0.1359, 0.642], ["Ga", 0.3228, 0.8299, 0.6603], ["Ga", 0.5534, 0.4004, 0.7292], ["Ga", 0.8719, 0.4668, 0.6641], ["B", 0.6583, 0.0687, 0.6593], ["Ga", 0.7669, 0.819, 0.723], ["O", 0.0185, 0.5086, 0.6376], ["O", 0.1277, 0.7893, 0.7924], ["B", 0.4575, 0.118, 0.7685], ["N", 0.9794, 0.4123, 0.6906], ["Ga", 0.8296, 0.822, 0.8973], ["O", 0.0137, 1.0, 0.6413], ["Ga", 0.8242, 0.3456, 0.9394], ["Ga", 0.1423, 0.1627, 0.667], ["Ga", 0.0302, 0.9365, 0.8398], ["Ga", 0.9568, 0.2846, 0.7199], ["Ga", 0.504, 0.684, 0.9402], ["O", 0.5898, 0.5217, 0.6927], ["N", 0.0134, 0.4995, 0.9573], ["O", 0.3679, 0.3579, 0.8824], ["O", 0.0093, 0.9792, 0.7987], ["Ga", 0.678, 0.0082, 0.9384], ["O", 0.4689, 0.1788, 0.8544], ["O", 0.2397, 0.1482, 0.9093], ["O", 0.2498, 0.5918, 0.6989], ["N", 0.833, 0.171, 0.9615], ["Ga", 0.8682, 0.1769, 0.8917], ["O", 0.2612, 0.7654, 0.9015], ["B", 0.0509, 0.1268, 0.7902], ["N", 0.844, 0.8319, 0.8553], ["O", 0.6972, 0.361, 0.6431], ["Ga", 0.0835, 0.6133, 0.7061], ["O", 0.9704, 0.6582, 0.6821], ["O", 0.0785, 0.4083, 0.7558], ["O", 0.6574, 0.3272, 0.8233], ["O", 0.5189, 0.0192, 0.9644], ["O", 0.0176, 0.0222, 0.9631], ["O", 0.5075, 0.8546, 0.9189], ["O", 0.344, 0.5548, 0.9149], ["O", 0.2719, 0.3503, 0.6833], ["Ga", 0.9969, 0.1703, 0.9445], ["Ga", 0.1637, 0.4419, 0.6712], ["Ga", 0.6733, 0.6689, 0.6626], ["O", 0.2732, 0.4531, 0.79], ["Ga", 0.9895, 0.6723, 0.9415], ["N", 0.31, 0.8562, 0.7003], ["O", 0.8054, 0.1963, 0.7467], ["O", 0.4899, 0.4973, 0.7558], ["O", 0.8861, 0.9841, 0.7472], ["O", 0.8228, 0.5067, 0.9206], ["Ga", 0.3676, 0.3436, 0.7833], ["B", 0.968, 0.1793, 0.8359], ["B", 0.5178, 0.2831, 0.8317], ["O", 0.0251, 0.1695, 0.7047], ["O", 0.5174, 0.5143, 0.963], ["O", 0.6555, 0.8401, 0.9636], ["O", 0.5225, 0.6513, 0.8506], ["O", 0.5038, 0.3029, 0.9171], ["N", 0.3154, 0.653, 0.7593], ["N", 0.0112, 0.8301, 0.9123], ["Ga", 0.3262, 0.0368, 0.7111], ["O", 0.3291, 0.1452, 0.9637], ["O", 0.9997, 0.6324, 0.7409], ["Ga", 0.9125, 0.3002, 0.7823], ["O", 0.1426, 0.0111, 0.6895], ["Ga", 0.1469, 0.9782, 0.9411], ["Ga", 0.6422, 0.0357, 0.7297], ["Ga", 0.055, 0.8153, 0.7593], ["O", 0.486, 0.0575, 0.7431], ["O", 0.323, 0.6757, 0.6413], ["O", 0.07, 0.1473, 0.8502]]}, "structure_after_r2scan": {"lattice_angstrom": [[9.228, 5.328, 0.0], [-9.228, 5.328, 0.0], [0.0, 0.0, 45.314]], "sites_fractional": [["Si", 0.0018, 0.5022, 0.603], ["Si", 0.1657, 0.8338, 0.604], ["Si", 0.9999, 0.9984, 0.6042], ["Si", 0.1575, 0.3292, 0.6055], ["Si", 0.3323, 0.6698, 0.6052], ["Si", 0.3367, 0.1713, 0.6049], ["Si", 0.4999, 0.4998, 0.6042], ["Si", 0.6621, 0.8267, 0.6059], ["Si", 0.5039, 0.0018, 0.6045], ["Si", 0.673, 0.3409, 0.6067], ["Si", 0.8323, 0.6685, 0.603], ["Si", 0.824, 0.1606, 0.6063], ["C", 0.168, 0.6693, 0.5899], ["C", 0.3355, 0.002, 0.592], ["C", 0.1669, 0.1672, 0.5912], ["C", 0.3294, 0.4986, 0.5927], ["C", 0.5008, 0.8349, 0.591], ["C", 0.5031, 0.3345, 0.5914], ["C", 0.6643, 0.6651, 0.5899], ["C", 0.8311, 0.9978, 0.5924], ["C", 0.6655, 0.1701, 0.5916], ["C", 0.8342, 0.5025, 0.5904], ["C", 0.0004, 0.8339, 0.5902], ["C", 0.9932, 0.3286, 0.5912], ["Si", 0.1671, 0.6674, 0.5489], ["Si", 0.3341, 0.0003, 0.5495], ["Si", 0.1667, 0.167, 0.5494], ["Si", 0.3322, 0.4997, 0.5499], ["Si", 0.5002, 0.8336, 0.5494], ["Si", 0.5011, 0.3335, 0.5495], ["Si", 0.666, 0.6664, 0.5489], ["Si", 0.8327, 0.9996, 0.5499], ["Si", 0.6665, 0.1676, 0.5496], ["Si", 0.8328, 0.5, 0.5491], ["Si", 0.0001, 0.8331, 0.5488], ["Si", 0.9982, 0.3315, 0.5495], ["C", 0.1667, 0.5, 0.5354], ["C", 0.3333, 0.8333, 0.5354], ["C", 0.1667, 1.0, 0.5354], ["C", 0.3333, 0.3333, 0.5354], ["C", 0.5, 0.6667, 0.5354], ["C", 0.5, 0.1667, 0.5354], ["C", 0.6667, 0.5, 0.5354], ["C", 0.8333, 0.8333, 0.5354], ["C", 0.6667, 1.0, 0.5354], ["C", 0.8333, 0.3333, 0.5354], ["C", 0.0, 0.6667, 0.5354], ["C", 0.0, 0.1667, 0.5354], ["Si", 0.1667, 0.5, 0.4936], ["Si", 0.3333, 0.8333, 0.4936], ["Si", 0.1667, 1.0, 0.4936], ["Si", 0.3333, 0.3333, 0.4936], ["Si", 0.5, 0.6667, 0.4936], ["Si", 0.5, 0.1667, 0.4936], ["Si", 0.6667, 0.5, 0.4936], ["Si", 0.8333, 0.8333, 0.4936], ["Si", 0.6667, 1.0, 0.4936], ["Si", 0.8333, 0.3333, 0.4936], ["Si", 0.0, 0.6667, 0.4936], ["Si", 0.0, 0.1667, 0.4936], ["C", 0.1667, 0.6667, 0.4797], ["C", 0.3333, 0.0, 0.4797], ["C", 0.1667, 0.1667, 0.4797], ["C", 0.3333, 0.5, 0.4797], ["C", 0.5, 0.8333, 0.4797], ["C", 0.5, 0.3333, 0.4797], ["C", 0.6667, 0.6667, 0.4797], ["C", 0.8333, 0.0, 0.4797], ["C", 0.6667, 0.1667, 0.4797], ["C", 0.8333, 0.5, 0.4797], ["C", 0.0, 0.8333, 0.4797], ["C", 0.0, 0.3333, 0.4797], ["Si", 0.1667, 0.6667, 0.4381], ["Si", 0.3333, 0.0, 0.4381], ["Si", 0.1667, 0.1667, 0.4381], ["Si", 0.3333, 0.5, 0.4381], ["Si", 0.5, 0.8333, 0.4381], ["Si", 0.5, 0.3333, 0.4381], ["Si", 0.6667, 0.6667, 0.4381], ["Si", 0.8333, 0.0, 0.4381], ["Si", 0.6667, 0.1667, 0.4381], ["Si", 0.8333, 0.5, 0.4381], ["Si", 0.0, 0.8333, 0.4381], ["Si", 0.0, 0.3333, 0.4381], ["C", 1.0, 0.5, 0.4243], ["C", 0.1667, 0.8333, 0.4243], ["C", 0.0, 0.0, 0.4243], ["C", 0.1667, 0.3333, 0.4243], ["C", 0.3333, 0.6667, 0.4243], ["C", 0.3333, 0.1667, 0.4243], ["C", 0.5, 0.5, 0.4243], ["C", 0.6667, 0.8333, 0.4243], ["C", 0.5, 1.0, 0.4243], ["C", 0.6667, 0.3333, 0.4243], ["C", 0.8333, 0.6667, 0.4243], ["C", 0.8333, 0.1667, 0.4243], ["Si", 1.0, 0.5, 0.3825], ["Si", 0.1667, 0.8333, 0.3825], ["Si", 0.0, 0.0, 0.3825], ["Si", 0.1667, 0.3333, 0.3825], ["Si", 0.3333, 0.6667, 0.3825], ["Si", 0.3333, 0.1667, 0.3825], ["Si", 0.5, 0.5, 0.3825], ["Si", 0.6667, 0.8333, 0.3825], ["Si", 0.5, 1.0, 0.3825], ["Si", 0.6667, 0.3333, 0.3825], ["Si", 0.8333, 0.6667, 0.3825], ["Si", 0.8333, 0.1667, 0.3825], ["C", 0.1667, 0.6667, 0.3686], ["C", 0.3333, 0.0, 0.3686], ["C", 0.1667, 0.1667, 0.3686], ["C", 0.3333, 0.5, 0.3686], ["C", 0.5, 0.8333, 0.3686], ["C", 0.5, 0.3333, 0.3686], ["C", 0.6667, 0.6667, 0.3686], ["C", 0.8333, 0.0, 0.3686], ["C", 0.6667, 0.1667, 0.3686], ["C", 0.8333, 0.5, 0.3686], ["C", 0.0, 0.8333, 0.3686], ["C", 0.0, 0.3333, 0.3686], ["H", 0.1667, 0.6667, 0.345], ["H", 0.3333, 0.0, 0.345], ["H", 0.1667, 0.1667, 0.345], ["H", 0.3333, 0.5, 0.345], ["H", 0.5, 0.8333, 0.345], ["H", 0.5, 0.3333, 0.345], ["H", 0.6667, 0.6667, 0.345], ["H", 0.8333, 0.0, 0.345], ["H", 0.6667, 0.1667, 0.345], ["H", 0.8333, 0.5, 0.345], ["H", 0.0, 0.8333, 0.345], ["H", 0.0, 0.3333, 0.345], ["Si", 0.0044, 0.4991, 0.9974], ["Si", 0.1665, 0.8316, 0.9984], ["Si", 0.0011, 0.0007, 0.0005], ["Si", 0.1689, 0.3336, 0.0011], ["Si", 0.333, 0.6646, 0.0003], ["Si", 0.3318, 0.1617, 0.0003], ["Si", 0.5019, 0.5004, 0.9995], ["Si", 0.6651, 0.8335, 0.0001], ["Si", 0.5012, 0.0008, 0.0009], ["Si", 0.6654, 0.3307, 0.0009], ["Si", 0.8314, 0.6665, 0.0004], ["Si", 0.8325, 0.1674, 0.9999], ["C", 0.1664, 0.665, 0.013], ["C", 0.3332, 0.9975, 0.0141], ["C", 0.1678, 0.1661, 0.014], ["C", 0.3354, 0.4991, 0.0141], ["C", 0.4991, 0.8329, 0.0138], ["C", 0.4989, 0.3319, 0.0132], ["C", 0.6661, 0.6673, 0.0139], ["C", 0.8334, 0.9999, 0.0132], ["C", 0.6674, 0.1667, 0.0147], ["C", 0.8351, 0.4988, 0.0126], ["C", 0.9994, 0.8333, 0.0136], ["C", 0.0009, 0.3333, 0.0136], ["Si", 0.1662, 0.6661, 0.055], ["Si", 0.333, 0.999, 0.0555], ["Si", 0.167, 0.1665, 0.0557], ["Si", 0.3338, 0.4997, 0.0556], ["Si", 0.4994, 0.8331, 0.0555], ["Si", 0.4995, 0.333, 0.0554], ["Si", 0.6665, 0.667, 0.0555], ["Si", 0.8333, 0.9997, 0.0553], ["Si", 0.667, 0.1668, 0.0559], ["Si", 0.8343, 0.4996, 0.055], ["Si", 0.9998, 0.8334, 0.0553], ["Si", 0.9999, 0.3338, 0.0553], ["C", 0.1667, 0.5, 0.0693], ["C", 0.3333, 0.8333, 0.0693], ["C", 0.1667, 1.0, 0.0693], ["C", 0.3333, 0.3333, 0.0693], ["C", 0.5, 0.6667, 0.0693], ["C", 0.5, 0.1667, 0.0693], ["C", 0.6667, 0.5, 0.0693], ["C", 0.8333, 0.8333, 0.0693], ["C", 0.6667, 1.0, 0.0693], ["C", 0.8333, 0.3333, 0.0693], ["C", 0.0, 0.6667, 0.0693], ["C", 0.0, 0.1667, 0.0693], ["Si", 0.1667, 0.5, 0.1111], ["Si", 0.3333, 0.8333, 0.1111], ["Si", 0.1667, 1.0, 0.1111], ["Si", 0.3333, 0.3333, 0.1111], ["Si", 0.5, 0.6667, 0.1111], ["Si", 0.5, 0.1667, 0.1111], ["Si", 0.6667, 0.5, 0.1111], ["Si", 0.8333, 0.8333, 0.1111], ["Si", 0.6667, 1.0, 0.1111], ["Si", 0.8333, 0.3333, 0.1111], ["Si", 0.0, 0.6667, 0.1111], ["Si", 0.0, 0.1667, 0.1111], ["C", 0.1667, 0.6667, 0.125], ["C", 0.3333, 0.0, 0.125], ["C", 0.1667, 0.1667, 0.125], ["C", 0.3333, 0.5, 0.125], ["C", 0.5, 0.8333, 0.125], ["C", 0.5, 0.3333, 0.125], ["C", 0.6667, 0.6667, 0.125], ["C", 0.8333, 0.0, 0.125], ["C", 0.6667, 0.1667, 0.125], ["C", 0.8333, 0.5, 0.125], ["C", 0.0, 0.8333, 0.125], ["C", 0.0, 0.3333, 0.125], ["Si", 0.1667, 0.6667, 0.1667], ["Si", 0.3333, 0.0, 0.1667], ["Si", 0.1667, 0.1667, 0.1667], ["Si", 0.3333, 0.5, 0.1667], ["Si", 0.5, 0.8333, 0.1667], ["Si", 0.5, 0.3333, 0.1667], ["Si", 0.6667, 0.6667, 0.1667], ["Si", 0.8333, 0.0, 0.1667], ["Si", 0.6667, 0.1667, 0.1667], ["Si", 0.8333, 0.5, 0.1667], ["Si", 0.0, 0.8333, 0.1667], ["Si", 0.0, 0.3333, 0.1667], ["C", 1.0, 0.5, 0.1805], ["C", 0.1667, 0.8333, 0.1805], ["C", 0.0, 0.0, 0.1805], ["C", 0.1667, 0.3333, 0.1805], ["C", 0.3333, 0.6667, 0.1805], ["C", 0.3333, 0.1667, 0.1805], ["C", 0.5, 0.5, 0.1805], ["C", 0.6667, 0.8333, 0.1805], ["C", 0.5, 1.0, 0.1805], ["C", 0.6667, 0.3333, 0.1805], ["C", 0.8333, 0.6667, 0.1805], ["C", 0.8333, 0.1667, 0.1805], ["Si", 1.0, 0.5, 0.2223], ["Si", 0.1667, 0.8333, 0.2223], ["Si", 0.0, 0.0, 0.2223], ["Si", 0.1667, 0.3333, 0.2223], ["Si", 0.3333, 0.6667, 0.2223], ["Si", 0.3333, 0.1667, 0.2223], ["Si", 0.5, 0.5, 0.2223], ["Si", 0.6667, 0.8333, 0.2223], ["Si", 0.5, 1.0, 0.2223], ["Si", 0.6667, 0.3333, 0.2223], ["Si", 0.8333, 0.6667, 0.2223], ["Si", 0.8333, 0.1667, 0.2223], ["C", 0.1667, 0.6667, 0.2362], ["C", 0.3333, 0.0, 0.2362], ["C", 0.1667, 0.1667, 0.2362], ["C", 0.3333, 0.5, 0.2362], ["C", 0.5, 0.8333, 0.2362], ["C", 0.5, 0.3333, 0.2362], ["C", 0.6667, 0.6667, 0.2362], ["C", 0.8333, 0.0, 0.2362], ["C", 0.6667, 0.1667, 0.2362], ["C", 0.8333, 0.5, 0.2362], ["C", 0.0, 0.8333, 0.2362], ["C", 0.0, 0.3333, 0.2362], ["H", 0.1667, 0.6667, 0.2598], ["H", 0.3333, 0.0, 0.2598], ["H", 0.1667, 0.1667, 0.2598], ["H", 0.3333, 0.5, 0.2598], ["H", 0.5, 0.8333, 0.2598], ["H", 0.5, 0.3333, 0.2598], ["H", 0.6667, 0.6667, 0.2598], ["H", 0.8333, 0.0, 0.2598], ["H", 0.6667, 0.1667, 0.2598], ["H", 0.8333, 0.5, 0.2598], ["H", 0.0, 0.8333, 0.2598], ["H", 0.0, 0.3333, 0.2598], ["N", 0.7067, 0.1793, 0.9104], ["O", 0.8323, 0.6821, 0.6391], ["Ga", 0.5032, 0.6664, 0.7676], ["N", 0.9687, 0.182, 0.8055], ["Ga", 0.0815, 0.0879, 0.731], ["B", 0.3724, 0.262, 0.9038], ["Ga", 0.285, 0.7811, 0.7854], ["Ga", 0.5287, 0.8118, 0.8327], ["O", 0.5336, 0.9702, 0.8535], ["Ga", 0.3838, 0.7347, 0.7192], ["O", 0.5148, 0.5015, 0.6403], ["N", 0.0502, 0.2911, 0.9105], ["O", 0.1712, 0.8448, 0.6407], ["Ga", 0.4603, 0.3537, 0.6704], ["O", 0.7452, 0.4562, 0.737], ["O", 0.6531, 0.0593, 0.6889], ["B", 0.754, 0.4404, 0.8118], ["N", 0.155, 0.8279, 0.9613], ["N", 0.8406, 0.7232, 0.7519], ["O", 0.3416, 0.1878, 0.6415], ["O", 0.8235, 0.6599, 0.9643], ["N", 0.6384, 0.7742, 0.8001], ["Ga", 0.4854, 0.1521, 0.9434], ["Ga", 0.1755, 0.4847, 0.9392], ["Ga", 0.6968, 0.68, 0.8324], ["Ga", 0.3601, 0.9618, 0.8342], ["O", 0.4101, 0.011, 0.91], ["B", 0.3866, 0.8666, 0.9114], ["O", 0.1647, 0.3307, 0.9646], ["O", 0.8621, 0.4284, 0.7984], ["O", 0.4083, 0.3047, 0.8203], ["O", 0.6546, 0.3198, 0.9639], ["O", 0.1266, 0.2987, 0.6415], ["Ga", 0.6678, 0.5261, 0.9363], ["O", 0.4535, 0.2313, 0.7642], ["O", 0.3475, 0.775, 0.8223], ["O", 0.1557, 0.1877, 0.7707], ["O", 0.8685, 0.1943, 0.8528], ["O", 0.4096, 0.013, 0.7925], ["Ga", 0.8194, 0.8557, 0.7797], ["O", 0.4556, 0.2273, 0.7025], ["O", 0.1823, 0.9898, 0.7418], ["N", 0.5862, 0.8159, 0.732], ["O", 0.3337, 0.6488, 0.9643], ["O", 0.8277, 0.9947, 0.9123], ["Ga", 0.4704, 0.5587, 0.887], ["N", 0.6363, 0.6552, 0.9119], ["Ga", 0.5663, 0.1193, 0.8802], ["Ga", 0.1427, 0.8315, 0.8863], ["B", 0.2141, 0.5005, 0.7699], ["O", 0.6464, 0.8043, 0.6413], ["O", 0.7549, 0.5684, 0.8133], ["B", 0.8488, 0.5909, 0.7427], ["O", 0.5156, 0.0001, 0.643], ["O", 0.8207, 0.8118, 0.6857], ["Ga", 0.9931, 0.8306, 0.6664], ["N", 0.1802, 0.9123, 0.8503], ["Ga", 0.156, 0.2393, 0.8855], ["O", 0.781, 0.1338, 0.6424], ["Ga", 0.3221, 0.8296, 0.6595], ["Ga", 0.5536, 0.391, 0.7294], ["Ga", 0.8683, 0.4622, 0.6644], ["B", 0.6562, 0.0651, 0.6594], ["Ga", 0.7639, 0.8111, 0.7226], ["O", 0.0116, 0.5065, 0.6379], ["O", 0.1231, 0.7846, 0.7911], ["B", 0.4484, 0.1011, 0.7677], ["N", 0.9705, 0.4096, 0.6925], ["Ga", 0.8237, 0.8173, 0.8975], ["O", 0.015, 0.9938, 0.6405], ["Ga", 0.8203, 0.3424, 0.9396], ["Ga", 0.1674, 0.1522, 0.6614], ["Ga", 0.0238, 0.9304, 0.8401], ["Ga", 0.9422, 0.299, 0.7253], ["Ga", 0.5003, 0.6806, 0.9403], ["O", 0.5952, 0.5152, 0.6929], ["N", 0.0101, 0.4973, 0.9576], ["O", 0.3624, 0.3524, 0.8825], ["O", 0.0021, 0.9738, 0.799], ["Ga", 0.6741, 0.0048, 0.9389], ["O", 0.4553, 0.1652, 0.8551], ["O", 0.2344, 0.1434, 0.9095], ["O", 0.2464, 0.5708, 0.7], ["N", 0.8303, 0.1688, 0.9616], ["Ga", 0.8625, 0.1705, 0.8924], ["O", 0.2559, 0.7602, 0.9018], ["B", 0.0476, 0.1226, 0.7911], ["N", 0.8383, 0.8258, 0.8557], ["O", 0.6902, 0.3589, 0.6434], ["Ga", 0.0895, 0.6173, 0.704], ["O", 0.9666, 0.6557, 0.6818], ["O", 0.0702, 0.4148, 0.76], ["O", 0.6433, 0.3177, 0.8249], ["O", 0.5174, 0.0179, 0.9645], ["O", 0.0147, 0.0205, 0.9632], ["O", 0.5026, 0.8503, 0.9193], ["O", 0.3393, 0.5499, 0.915], ["O", 0.2808, 0.3225, 0.684], ["Ga", 0.9953, 0.1702, 0.9452], ["Ga", 0.1457, 0.3899, 0.6807], ["Ga", 0.6706, 0.6654, 0.662], ["O", 0.2789, 0.458, 0.79], ["Ga", 0.9857, 0.6688, 0.9419], ["N", 0.2961, 0.8376, 0.7002], ["O", 0.7913, 0.1877, 0.7503], ["O", 0.4848, 0.485, 0.7557], ["O", 0.8861, 0.9815, 0.7456], ["O", 0.8177, 0.5022, 0.9207], ["Ga", 0.3594, 0.3339, 0.783], ["B", 0.961, 0.1704, 0.837], ["B", 0.5023, 0.27, 0.8324], ["O", 0.0443, 0.2141, 0.7105], ["O", 0.5148, 0.5123, 0.9631], ["O", 0.6528, 0.8373, 0.9636], ["O", 0.5173, 0.6461, 0.8509], ["O", 0.4991, 0.2973, 0.9169], ["N", 0.3155, 0.6575, 0.7599], ["N", 0.0041, 0.8245, 0.9127], ["Ga", 0.3201, 0.0261, 0.7108], ["O", 0.3267, 0.143, 0.9639], ["O", 0.9984, 0.6327, 0.7393], ["Ga", 0.9064, 0.2965, 0.7859], ["O", 0.1362, 0.0079, 0.6894], ["Ga", 0.1413, 0.9743, 0.9412], ["Ga", 0.639, 0.0249, 0.7298], ["Ga", 0.052, 0.8134, 0.7582], ["O", 0.4767, 0.0401, 0.7425], ["O", 0.3305, 0.6842, 0.6409], ["O", 0.0618, 0.138, 0.8516]]}, "definitions": "The barrier for holes is the channel's valence edge less the insulator's, and that for electrons is the insulator's conduction edge less the channel's. By our own rule, the glass's valence edge passes over one filled level for every 20 anions, which in oxides usually puts it 0.2 to 0.7 eV under the highest, and with nitrogen can put it further. Its conduction edge passes over up to as many empty levels that are spread over fewer than ten atoms.", "run_times": ["r²SCAN and HSE06 on the channel's crystal (8 atoms): 8 s on 16 vCPUs (Intel Xeon).", "melt, quench and vibrations of the glass with PET-MAD, 6 runs (130 atoms): 2,756 to 4,116 s each on 4 vCPUs (AMD EPYC).", "r²SCAN relaxation of the glass in the DFT code, 6 runs (130 atoms): 317 to 562 s each on 16 vCPUs (Intel Xeon).", "levels of the glass in the DFT code, once with HSE06 and twice with dielectric-dependent PBE0, 6 runs (130 atoms): 560 to 943 s each on 16 vCPUs (Intel Xeon).", "melt and quench of the insulator on the channel with PET-MAD, 10 runs (297 atoms): 691 to 2,737 s each on 16 vCPUs (AMD EPYC, Intel Xeon).", "r²SCAN relaxation of the stack in the DFT code, 10 runs (393 atoms): 170 to 499 s each on 16 vCPUs (Intel Xeon)."]}